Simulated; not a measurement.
{"material": "amorphous SiO₂/largely crystalline HfO₂ with an oxide layer of 75% Pm and 25% Pb", "family": "dipole layers between amorphous silica and largely crystalline hafnia", "design": {"dopant": "Pm", "codopant": "Pb", "share": 25}, "added_cations_1e14_per_cm2": {"Pb": 1.81, "Pm": 5.44}, "method": "Learned potentials made this structure. NEP89 quenched the two films, and PET-MAD relaxed them, and then, with every mass set to 25 u, melted the middle of the stack at 5000 K, held it at 3200 K for 4.5 ps, cooled it to 1400 K in 9 ps and then to 100 K, and relaxed it. r²SCAN in our DFT code at 500 eV (PAW, Γ point, dipole correction) then relaxed it for up to 12 steps, towards 0.12 eV/Å. Atoms tagged 0 stayed where the potentials put them, and those tagged 2 moved as one body. The undoped stacks' and crystalline oxides' values were calculated beforehand in our DFT code, with the same PAW files. A threshold shift is the vacuum step of a blank, which is the same stack with a layer of HfO₂, less this stack's. The learned potential is poor for open 4f shells, so it melted La in place of Pm, and only the DFT relaxation tells the two apart. There Pm is trivalent, with its 4f electrons held in the core, so their levels are left out of the gap.", "check_against_measurements": "This method missed its check: for six elements, differences between mean shifts were 0.32 V off, where 0.25 was allowed and predicting no change gives 0.44. That supports a large change's direction, and not its size. The other quantities are unchecked. No measured shift was compared for Pb. No measured shift was compared for Pm.", "limits": "There is no silicon channel, gate metal or fixed charge, and the layer was put at the interface by hand. The potentials have no explicit long-range electrostatics. PET-MAD's energies favour large dipoles more than r²SCAN's do, so it probably exaggerates differences between layers. The slab's free faces can set its gap. The melt's height is fixed by an assumed volume for each oxide, which the added thickness mostly repeats.", "note": "This is one small glass. Its step scatters from glass to glass by 0.6 to 1.2 V, depending on the layer, so only the mean of many is a prediction. A state's shares are as our DFT code divides it among the atoms, and another division would give other shares.", "caution": "Some of these results are doubtful; see the notes after them.", "zero_of_the_shifts": "The blank only adds HfO₂ to HfO₂, which should shift nothing, yet its vacuum step lies 0.26 ± 0.05 V from that of the stack with no layer, for an unknown cause. So the zero of these shifts is unsure by about that much, and those from the blank were mostly more negative than the measured ones.", "threshold_shift_of_all_cells_V": {"mean": -0.621, "standard_error": 0.069, "cells": 128, "mean_from_the_stack_with_no_layer": -0.356}, "r2SCAN": {"vacuum_step_hafnia_less_silica_eV": -0.262, "slab_gap_eV": 3.541, "highest_filled_state_shares": {"O": 0.95, "Si": 0.0, "Hf": 0.04, "Pm": 0.0, "Pb": 0.0}, "lowest_empty_state_shares": {"O": 0.37, "Si": 0.02, "Hf": 0.05, "Pm": 0.22, "Pb": 0.35}, "threshold_shift_V": -0.736, "largest_force_left_eV_per_angstrom": 0.574, "dopants": {"Pb": {"effective_coordination_number": 3.56, "oxygen_bond_angstrom": 2.341, "share_of_its_oxygens_on_Si": 0.29, "share_of_its_oxygens_on_Hf": 0.71}, "Pm": {"effective_coordination_number": 5.55, "oxygen_bond_angstrom": 2.372, "share_of_its_oxygens_on_Si": 0.24, "share_of_its_oxygens_on_Hf": 0.79}}, "Si_O_Si_bridges": 46, "oxygens_on_one_Si": 4, "O_O_bonds": 0}, "structure_from_the_learned_potentials": {"cell_angstrom": [10.5, 10.5, 30.0], "elements": "O O Si Si Si Si O Si O O O Si O O O O O O O O Si Si Si Si O O O O O O O Si O O O O O O Si O Si O O O Si Si Si Si O O Si Si Si O O O Si O O O O O O Si Si Si O O O O O O Hf O O O Hf O Hf O O Hf Hf O Hf O O O O Hf O Hf Hf O O O O O O O O O O O O O O O O Hf O O Hf Hf O Hf O O O O Hf Hf Hf O Hf Hf Hf Hf O O O O O O Hf O O O O Hf Hf O O Hf O Pm Pm O Pb O O O O Pm O O Pm Pm Pb O O Pm O", "tags": "0100001111100111010100100100001000100110110110111110111110110001001100001121112222212221222111221122212121111112122221121212122112112221121121211111111111111111111", "positions_angstrom": [[1.488, 1.186, 7.182], [3.77, 1.5, 10.122], [5.208, 3.607, 6.526], [2.001, 6.512, 8.747], [0.108, 1.765, 7.877], [2.524, 10.424, 6.956], [9.764, 3.016, 11.53], [7.232, 1.263, 12.036], [4.157, 3.293, 12.008], [3.115, 0.971, 12.715], [7.107, 2.794, 12.49], [10.142, 4.735, 8.177], [2.964, 9.984, 8.475], [0.35, 0.712, 11.985], [4.475, 9.557, 10.525], [10.032, 5.484, 17.202], [0.076, 7.246, 5.383], [10.016, 9.266, 13.635], [6.92, 10.474, 6.395], [5.833, 0.51, 12.332], [5.449, 0.636, 6.729], [6.545, 5.991, 6.668], [4.279, 4.866, 11.747], [3.738, 6.014, 6.391], [5.057, 3.62, 8.143], [6.647, 3.976, 10.27], [7.717, 6.801, 5.912], [5.443, 2.107, 6.049], [2.614, 6.814, 5.559], [1.752, 9.341, 6.024], [2.126, 7.035, 10.266], [5.653, 4.68, 9.206], [9.348, 0.839, 7.367], [1.266, 7.563, 7.751], [6.841, 8.906, 11.074], [9.539, 5.99, 7.356], [3.376, 6.123, 7.976], [9.287, 9.359, 16.749], [9.612, 4.572, 11.106], [9.103, 8.836, 6.498], [5.476, 9.479, 11.795], [0.181, 1.617, 9.475], [10.342, 3.314, 7.396], [9.32, 9.403, 10.968], [6.947, 4.271, 11.838], [9.23, 7.217, 6.312], [3.235, 2.033, 11.561], [0.74, 8.225, 14.114], [4.466, 5.249, 10.183], [9.254, 4.581, 9.527], [0.412, 2.004, 11.02], [4.172, 0.146, 9.354], [1.667, 6.398, 11.684], [8.329, 5.104, 11.954], [0.44, 5.365, 11.517], [1.156, 7.487, 12.712], [9.688, 10.18, 12.35], [7.96, 9.428, 8.592], [1.813, 2.744, 11.202], [7.65, 0.854, 10.502], [6.523, 4.466, 6.1], [3.907, 4.44, 5.963], [3.986, 0.092, 6.209], [7.924, 9.743, 10.181], [1.427, 7.761, 6.134], [8.323, 10.082, 7.165], [5.732, 5.174, 12.481], [5.041, 8.764, 13.17], [5.176, 6.732, 6.201], [1.083, 5.178, 8.787], [6.45, 5.825, 8.319], [5.37, 0.556, 8.348], [6.164, 1.267, 17.489], [7.418, 4.381, 19.34], [7.538, 4.286, 22.795], [2.638, 2.561, 19.684], [7.267, 9.741, 19.976], [9.182, 5.513, 21.009], [7.538, 8.067, 24.174], [0.543, 6.821, 22.592], [4.038, 4.292, 22.804], [5.788, 5.403, 23.078], [4.036, 8.07, 24.18], [3.815, 7.629, 18.662], [5.788, 0.159, 23.087], [0.538, 4.291, 22.804], [9.288, 1.522, 24.567], [5.49, 2.687, 20.415], [2.287, 1.526, 24.574], [4.038, 2.822, 24.198], [5.788, 1.524, 24.564], [10.057, 7.587, 17.38], [7.562, 6.48, 20.308], [2.678, 5.62, 20.727], [2.288, 9.219, 24.611], [2.288, 3.971, 24.617], [4.061, 0.088, 18.813], [1.505, 7.798, 17.161], [9.284, 3.967, 24.616], [0.541, 9.545, 22.794], [4.03, 1.573, 22.611], [5.753, 0.039, 21.03], [2.286, 6.776, 24.558], [2.07, 8.961, 14.576], [7.536, 1.569, 22.609], [9.665, 2.819, 20.493], [8.606, 8.295, 20.505], [4.57, 2.542, 17.498], [0.86, 9.893, 19.089], [2.69, 9.285, 17.86], [6.714, 9.7, 17.966], [4.026, 6.821, 22.594], [7.623, 2.781, 20.541], [0.54, 8.069, 24.179], [5.79, 9.214, 24.606], [2.288, 0.164, 23.092], [7.538, 9.541, 22.788], [2.216, 8.364, 20.909], [7.674, 2.42, 16.889], [4.036, 9.546, 22.794], [5.715, 7.779, 17.782], [0.538, 2.822, 24.199], [4.042, 1.209, 20.45], [9.289, 6.772, 24.546], [0.548, 1.304, 20.228], [9.288, 5.402, 23.078], [2.288, 5.409, 23.083], [2.46, 2.417, 17.508], [2.34, 4.535, 17.93], [5.791, 3.968, 24.617], [5.505, 5.753, 17.554], [5.71, 5.713, 20.954], [5.786, 6.774, 24.545], [0.54, 1.574, 22.612], [7.538, 2.82, 24.195], [2.225, 0.467, 21.074], [9.559, 0.049, 20.915], [9.287, 9.212, 24.604], [0.506, 2.066, 18.294], [0.243, 8.677, 20.594], [9.289, 0.158, 23.087], [5.946, 0.509, 15.669], [7.536, 6.815, 22.59], [3.786, 7.347, 20.643], [8.362, 0.484, 12.963], [1.531, 5.326, 16.0], [7.622, 4.858, 17.106], [0.003, 7.194, 15.13], [9.916, 1.294, 16.568], [0.119, 7.17, 19.298], [6.013, 8.046, 19.922], [7.484, 1.234, 19.312], [6.547, 7.569, 15.743], [0.547, 4.873, 19.702], [1.666, 3.09, 15.808], [4.257, 8.762, 16.457], [7.608, 9.466, 15.227], [4.455, 4.438, 19.277], [4.537, 7.215, 14.782], [7.847, 6.948, 18.245], [2.363, 0.474, 16.727], [3.655, 0.151, 14.718], [3.002, 5.674, 12.349]]}, "structure_after_r2SCAN": {"cell_angstrom": [10.5, 10.5, 30.0], "elements": "O O Si Si Si Si O Si O O O Si O O O O O O O O Si Si Si Si O O O O O O O Si O O O O O O Si O Si O O O Si Si Si Si O O Si Si Si O O O Si O O O O O O Si Si Si O O O O O O Hf O O O Hf O Hf O O Hf Hf O Hf O O O O Hf O Hf Hf O O O O O O O O O O O O O O O O Hf O O Hf Hf O Hf O O O O Hf Hf Hf O Hf Hf Hf Hf O O O O O O Hf O O O O Hf Hf O O Hf O Pm Pm O Pb O O O O Pm O O Pm Pm Pb O O Pm O", "tags": "0100001111100111010100100100001000100110110110111110111110110001001100001121112222212221222111221122212121111112122221121212122112112221121121211111111111111111111", "positions_angstrom": [[1.488, 1.186, 7.182], [3.799, 1.474, 10.154], [5.208, 3.607, 6.526], [2.001, 6.512, 8.747], [0.108, 1.765, 7.877], [2.524, 10.424, 6.956], [9.877, 3.072, 11.547], [7.259, 1.172, 12.056], [4.249, 3.252, 11.992], [3.238, 0.94, 12.767], [7.132, 2.719, 12.447], [10.142, 4.735, 8.177], [2.964, 9.984, 8.475], [0.405, 0.701, 11.93], [4.544, 9.506, 10.434], [10.726, 5.468, 17.065], [0.076, 7.246, 5.383], [10.102, 9.167, 13.5], [6.92, 10.474, 6.395], [5.895, 0.35, 12.336], [5.449, 0.636, 6.729], [6.545, 5.991, 6.668], [4.321, 4.823, 11.748], [3.738, 6.014, 6.391], [5.057, 3.62, 8.143], [6.679, 3.965, 10.232], [7.717, 6.801, 5.912], [5.443, 2.107, 6.049], [2.614, 6.814, 5.559], [1.752, 9.341, 6.024], [2.188, 7.026, 10.245], [5.653, 4.68, 9.206], [9.348, 0.839, 7.367], [1.266, 7.563, 7.751], [6.904, 8.799, 11.013], [9.539, 5.99, 7.356], [3.376, 6.123, 7.976], [10.054, 9.376, 16.427], [9.672, 4.625, 11.138], [9.103, 8.836, 6.498], [5.525, 9.345, 11.707], [0.206, 1.649, 9.473], [10.342, 3.314, 7.396], [9.392, 9.369, 10.881], [6.983, 4.207, 11.808], [9.23, 7.217, 6.312], [3.301, 1.991, 11.62], [0.984, 8.362, 14.031], [4.481, 5.241, 10.188], [9.296, 4.62, 9.557], [0.483, 2.03, 11.019], [4.172, 0.146, 9.354], [1.767, 6.444, 11.695], [8.349, 5.057, 11.979], [0.433, 5.525, 11.582], [1.52, 7.682, 12.648], [9.77, 10.133, 12.26], [7.96, 9.428, 8.592], [1.893, 2.728, 11.236], [7.662, 0.796, 10.509], [6.523, 4.466, 6.1], [3.907, 4.44, 5.963], [3.986, 0.092, 6.209], [7.961, 9.702, 10.172], [1.427, 7.761, 6.134], [8.323, 10.082, 7.165], [5.786, 5.128, 12.455], [4.98, 8.561, 12.978], [5.176, 6.732, 6.201], [1.083, 5.178, 8.787], [6.45, 5.825, 8.319], [5.37, 0.556, 8.348], [6.771, 1.486, 17.08], [8.152, 4.563, 18.99], [8.276, 4.493, 22.359], [3.337, 2.767, 19.357], [8.011, 9.944, 19.536], [9.922, 5.687, 20.599], [8.277, 8.274, 23.738], [1.281, 7.027, 22.157], [4.776, 4.498, 22.369], [6.527, 5.609, 22.642], [4.775, 8.276, 23.744], [4.59, 7.499, 18.235], [6.527, 0.365, 22.651], [1.276, 4.497, 22.368], [10.026, 1.728, 24.131], [6.212, 2.885, 19.995], [3.025, 1.732, 24.138], [4.776, 3.028, 23.762], [6.527, 1.73, 24.128], [10.694, 7.628, 17.148], [8.313, 6.624, 19.9], [3.416, 5.784, 20.353], [3.027, 9.425, 24.175], [3.026, 4.177, 24.181], [4.77, 0.079, 18.521], [2.201, 7.774, 16.878], [10.023, 4.173, 24.18], [1.279, 9.751, 22.358], [4.769, 1.779, 22.175], [6.526, 0.263, 20.601], [3.025, 6.982, 24.122], [2.03, 9.434, 14.527], [8.275, 1.775, 22.173], [10.401, 3.01, 20.046], [9.335, 8.475, 20.04], [5.186, 2.678, 17.305], [1.455, 9.989, 18.655], [3.331, 9.231, 17.781], [7.443, 9.825, 17.512], [4.764, 7.027, 22.158], [8.341, 2.915, 20.119], [1.278, 8.275, 23.743], [6.528, 9.421, 24.17], [3.026, 0.371, 22.656], [8.276, 9.748, 22.352], [3.044, 8.588, 20.093], [8.012, 2.746, 16.37], [4.775, 9.752, 22.358], [6.447, 7.855, 17.424], [1.276, 3.028, 23.763], [4.755, 1.391, 20.025], [10.028, 6.978, 24.11], [1.243, 1.482, 19.771], [10.026, 5.608, 22.642], [3.026, 5.615, 22.647], [3.128, 2.626, 17.183], [3.034, 4.69, 17.618], [6.53, 4.174, 24.181], [6.279, 5.822, 17.153], [6.399, 5.909, 20.501], [6.525, 6.98, 24.109], [1.278, 1.78, 22.176], [8.276, 3.026, 23.759], [2.925, 0.621, 20.639], [10.243, 0.235, 20.502], [10.025, 9.418, 24.168], [1.262, 2.131, 17.854], [0.959, 8.826, 20.226], [10.028, 0.365, 22.651], [6.386, 0.601, 15.335], [8.275, 7.021, 22.154], [4.64, 7.501, 20.218], [8.456, 0.414, 12.919], [2.071, 5.408, 15.767], [8.381, 4.911, 16.802], [0.461, 7.169, 14.988], [11.392, 0.792, 15.868], [0.853, 7.252, 19.039], [6.73, 8.24, 19.521], [8.189, 1.416, 18.83], [7.177, 7.696, 15.347], [1.312, 5.009, 19.369], [2.455, 3.224, 15.428], [4.842, 8.759, 16.14], [8.182, 9.64, 15.195], [5.131, 4.6, 18.895], [5.166, 7.004, 14.738], [8.576, 7.117, 17.841], [3.036, 0.492, 16.521], [4.2, -0.024, 14.559], [3.031, 5.605, 12.342]]}, "notes_on_the_results": {"known_limit": "Where our DFT code holds a lanthanide's 4f shell in the core, it uses pslibrary's PAW files with an added f projector. That projector was set by agreement with VASP, so a repeat in VASP isn't wholly independent. "}, "run_times": ["melt and quench of 2 cells with the learned potential PET-MAD, 64 runs (163 atoms): 2,333 to 4,987 s each on 4 vCPUs (AMD EPYC, Intel Xeon).", "r²SCAN relaxation in our DFT code, 128 runs (163 atoms): 156 to 1,598 s each on 16 vCPUs (AMD EPYC, Intel Xeon).", "HSE06 single point in our DFT code, 4 runs (163 atoms): 1,265 to 1,348 s each on 16 vCPUs (AMD EPYC, Intel Xeon)."]}